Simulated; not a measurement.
{"formula": "MnGeOSe", "space_group": "P2_1/c", "property": "magnetic ground state among collinear orders", "method": {"name": "r²SCAN", "program": "dft", "known_error": "On insulators without a U in our tests, it told rightly whether a magnet has a net moment or is an antiferromagnet in 124 of 135, missed measured ordered moments by 0.4 μB on average, and gave an order to 9 of 22 that really have none. Its competing phases and elements may have used any of our builds. Put on one zero, their energies agreed within 0.13 meV per atom in nine of ten, but about one magnetic run in fifty ended in another state."}, "notes": ["The moments are spins alone, and a site's is that within a sphere whose radius is about 0.4 of its atom's shortest bond.", "A label such as Mn2 counts that element's sites, in the structure's order."], "caution": "Some of these results are doubtful; see the notes after them.", "values": {"magnetic_order": "antiferromagnetic", "kind_of_order_is_decided_in_this_method": true, "net_moment_μB_per_formula_unit": 0.0, "site_moments_μB": {"Mn2": [3.9, -3.9], "Mn1": [3.81, -3.81], "O2": [0.03, -0.03]}, "list_of_orders": [{"order": "the ground state's order (spins opposed in all of the Mn1–Mn1 pairs at 3.13 Å, all of the Mn1–Mn2 pairs at 3.34 Å, all at 4.25 Å and all of the Mn2–Mn2 pairs at 6.28 Å)", "energy_meV_per_magnetic_atom": -114}, {"order": "spins opposed in all of the Mn1–Mn1 pairs at 3.13 Å, all of the Mn1–Mn2 pairs at 3.34 Å, all at 4.25 Å and none of the Mn2–Mn2 pairs at 6.28 Å", "energy_meV_per_magnetic_atom": -113}, {"order": "spins opposed in all of the Mn1–Mn1 pairs at 3.13 Å, none of the Mn1–Mn2 pairs at 3.34 Å, all at 4.25 Å and all of the Mn2–Mn2 pairs at 6.28 Å", "energy_meV_per_magnetic_atom": -107}, {"order": "parallel spins", "energy_meV_per_magnetic_atom": 0}]}, "structure": {"cell": {"a": 6.954, "b": 15.263, "c": 5.817, "beta": 100.56}, "sites": [["Mn", "4e", 0.1025, 0.212, 0.1085], ["Mn", "4e", 0.2929, 0.6718, 0.1245], ["Ge", "4e", 0.2645, 0.6087, 0.6425], ["Ge", "4e", 0.3493, 0.0992, 0.7619], ["O", "4e", 0.1668, 0.181, 0.7989], ["O", "4e", 0.2097, 0.7142, 0.4549], ["Se", "4e", 0.1434, 0.5306, 0.2692], ["Se", "4e", 0.3598, 0.1119, 0.3445]], "relaxed_in": "r²SCAN", "starting_structure": "a calculated one from the Open Quantum Materials Database"}, "ground_state": {"method": "r²SCAN", "program": "dft", "energy_above_hull_meV_per_atom": 176}, "notes_on_the_results": {"notes": ["By their coarse meshes of k-points, the list's energies can be several meV off.", "The crystal's relaxation began in space group Pbca with 32 atoms in the primitive cell, and didn't keep that symmetry.", "Another structure of this formula, one from OQMD in space group Pca2_1, lies 24 meV per atom below the crystal.", "Spins are opposed in all of the Mn1–Mn1 pairs at 3.13 Å and in all of the Mn1–Mn2 pairs at 3.34 Å.", "This is the lowest state found from 65 collinear starts. The list's distances and energies, per Mn, are from rougher runs with fewer k-points, on one structure close to the final one. With the two compared states relaxed and with the full k-points, this state lies 101 meV per Mn below parallel spins. The list leaves out further states, from −106 up.", "Parallel spins gain 572 meV per Mn by a distortion that changes the crystal's symmetry, to which an opposed order led, and the comparison allows for that.", "Without a U, the gap in r²SCAN of a compound with moments on an open d shell can be several times too narrow."]}}